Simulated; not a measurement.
{"formula": "Mg2Au", "space_group": "P-62m", "property": "orbital make-up of the electronic states", "method": {"name": "r²SCAN, with Löwdin's projections of the states", "program": "our DFT code", "known_error": "In our tests on 61 crystals, our DFT code and VASP agreed within 0.05 eV on a centre and 1 point on a share nine times in ten, but another choice of orbitals often changes a share by 10 to 60% of itself, and typically moves a centre by 0.1 eV, or by 0.3 for an early metal's d and 0.7 for a metal's p."}, "notes": ["Our DFT code projects the states on free atoms' orbitals, made orthogonal by Löwdin's method, and our own script averages over energy, so counts and shares are approximate.", "A shell's centre is the mean energy of the middle 80% of its filled states, over all its element's atoms, and its marks are the means around their 10% and 90% points. Its count includes its share of the bonds, so a formally empty shell has one too.", "Energies are from the Fermi level, and states are counted down to −12 eV. A shell may have gaps between its marks, so its centre is a mean and needn't be a level. Weight in a distant band can pull a mark far out, and the centre too.", "Densities of states are of both spins, and are converged to about 5%, except beside narrow peaks and in dips. Those at the Fermi level are averaged over about 0.1 eV, so beside a steep edge they take in its tail.", "These states are calculated without spin–orbit coupling, which would split Au 5d."], "caution": "Some of these results are doubtful; see the notes after them.", "structure": {"cell": {"a": 7.178, "c": 3.949}, "sites": [["Mg", "3f", 0.4045, 0, 0], ["Mg", "3g", 0.7432, 0, 0.5], ["Au", "1a", 0, 0, 0], ["Au", "2d", "1/3", "2/3", 0.5]], "relaxed_in": "r²SCAN", "starting_structure": "a calculated one from the Alexandria database"}, "values": {"filled_shells": {"Au 5d": {"electrons_per_atom": 9.8, "centre_eV": -5.24, "lower_mark_eV": -5.8, "upper_mark_eV": -4.7}}, "states_at_the_fermi_level_per_eV_per_atom": 0.27, "mean_states_per_eV_per_atom_in_ranges_from_the_fermi_level": {"−1.5 to 0 eV": 0.3, "−0.3 to 0 eV": 0.27, "0 to 0.3 eV": 0.27, "0 to 1.5 eV": 0.33}, "shares_at_the_fermi_level_percent": {"Au 5d": 4, "the rest": 96}, "states_at_the_fermi_level_per_eV_per_atom_of_its_element": {"Au 5d": 0.029}}, "ground_state": {"method": "r²SCAN", "program": "our DFT code", "energy_above_hull_meV_per_atom": 14, "magnetic_order": "none"}, "notes_on_the_results": {"notes": ["Within 1.5 eV of the Fermi level the density of states, per eV and atom and averaged over about 0.1 eV, is highest (0.45) at the upper end of that range. Within 1.5 eV of the Fermi level it is lowest (0.27) at the Fermi level.", "The rest of the states lies in shells that aren't named, such as most elements' outer s, or in no orbital, as between the atoms. At the Fermi level it is so large that the named shells are a poor description. Most metals' empty p shells aren't projected on, so their neighbours' counts and shares take in part of that weight.", "The remaining notes are on the crystal's structure and ground state.", "The crystal lies 14 meV per atom above another structure of this formula, a measured one (COD 1510233) in space group Pnma."]}, "run_times": {"this_property": ["Our DFT code, r²SCAN single point with density of states (9 atoms, 324 k-points, 2,057-point k-mesh for the density of states): 15 s on 16 vCPUs (AMD EPYC)."]}}